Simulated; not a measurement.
{"formula": "LaMgAuZn", "space_group": "F-43m", "property": "Mössbauer parameters", "of": {"nucleus": "197Au"}, "method": {"name": "r²SCAN", "program": "dft", "known_error": "In our tests on ten salts, and no alloy, its splittings missed the measured ones by 0.4 mm/s on average, and by as much where they were small."}, "notes": ["The parameters are for atoms at rest. They are calculated with harder PAW data than usual. Velocities are for the γ ray of 77.3 keV.", "The line was fitted to shifts from −1.47 to +2.45 mm/s, so one outside that range may be further off.", "The values leave out spin–orbit coupling."], "values": {"sites": {"Au": {"isomer_shift_mm_per_s": null, "quadrupole_splitting_mm_per_s": 0}}}, "structure": {"cell": {"a": 7.111}, "sites": [["La", "4a", 0, 0, 0], ["Mg", "4b", 0.5, 0.5, 0.5], ["Au", "4c", 0.25, 0.25, 0.25], ["Zn", "4d", 0.75, 0.75, 0.75]], "relaxed_in": "r²SCAN", "starting_structure": "a calculated one from the Alexandria database"}, "ground_state": {"method": "r²SCAN", "program": "dft", "energy_above_hull_meV_per_atom": 55, "magnetic_order": "none"}, "notes_on_the_results": {"notes": ["At Au the isomer shift comes out as +5.70 mm/s.", "By Löwdin's projections, Au's d orbitals hold 9.65 electrons. These counts move charge from anions to cations, so they compare only between sites with like neighbours, and to about 0.03 electron.", "The isomer shift is against a source in Pt, from the density at the nucleus by a straight line that is fitted to the measured shifts of 12 sites. It misses those by nearly a fifth of their range, so the shift isn't given as a value."]}, "run_times": {"this_property": ["r²SCAN single point with electric field gradients, 2 runs (4 atoms, 800 eV cutoff): 44 s (16×16×16 k-mesh) and 91 s (22×22×22 k-mesh) on 4 vCPUs (AMD EPYC).", "r²SCAN single point (4 atoms, 13×13×13 k-mesh): 16 s on 4 vCPUs (AMD EPYC).", "Together these used 10 vCPU-minutes."]}}